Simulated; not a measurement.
{"formula": "NbFeCoZn", "space_group": "F-43m", "property": "magnetic ground state among collinear orders", "method": {"name": "r²SCAN", "program": "dft", "known_error": "On metals of V to Ni other than oxides and halides in our tests, it told rightly whether a magnet has a net moment or is an antiferromagnet in 82 of 96, made strong magnets' net moments 14% too large on average, and gave moments to 13 of 22 that have no magnetic order. Its competing phases and elements may have used any of our builds. Put on one zero, their energies agreed within 0.13 meV per atom in nine of ten, but about one magnetic run in fifty ended in another state."}, "notes": ["The moments are spins alone, and a site's is that within a sphere whose radius is about 0.4 of its atom's shortest bond.", "r²SCAN puts the magnetic metals Cr, Fe and Co too low in energy beside many of their compounds, so one that has been made can seem unstable, most of all where that element is among its competing phases.", "Plain r²SCAN's moments in the antiferromagnetic metals that we tested were about right where the measured ones are large, but 1 to 2 μB too high where those are about 2 μB or less. Plain r²SCAN also gives moments, small or large, to many metals that have no magnetic order."], "caution": "Some of these results are doubtful; see the notes after them.", "values": {"magnetic_order": "antiferromagnetic", "kind_of_order_is_decided_in_this_method": true, "net_moment_μB_per_formula_unit": 0.0, "site_moments_μB": {"Fe": [2.2, -2.2], "Co": [1.47, -1.47]}, "list_of_orders": [{"order": "the ground state's order (spins opposed in 1/3 of the Co–Fe pairs at 2.95 Å)", "energy_meV_per_magnetic_atom": -96}, {"order": "spins opposed in half of the Co–Fe pairs at 2.95 Å (1.5 μB on Fe and 0.9 μB on Co)", "energy_meV_per_magnetic_atom": -2.4}, {"order": "Co opposed to Fe (spins opposed in all of the Co–Fe pairs at 2.95 Å) (1.0 μB on Fe and 0.9 μB on Co)", "energy_meV_per_magnetic_atom": 0}, {"order": "no moments", "energy_meV_per_magnetic_atom": 29}]}, "structure": {"cell": {"a": 5.96}, "sites": [["Nb", "4a", 0, 0, 0], ["Fe", "4c", 0.25, 0.25, 0.25], ["Co", "4d", 0.75, 0.75, 0.75], ["Zn", "4b", 0.5, 0.5, 0.5]], "relaxed_in": "r²SCAN", "starting_structure": "a calculated one from the Open Quantum Materials Database"}, "ground_state": {"method": "r²SCAN", "program": "dft", "energy_above_hull_meV_per_atom": 144}, "notes_on_the_results": {"notes": ["By their coarse meshes of k-points, the list's energies can be several meV off.", "Spins are opposed in 1/3 of the Co–Fe pairs at 2.98 Å and in 2/3 of the Co–Co pairs at 4.21 Å. The spins form alternating (100) layers, 3.0 Å apart.", "This is the lowest state found from 14 collinear starts. The list's distances and energies, per Fe or Co atom, are from rougher runs with fewer k-points, on the structure relaxed from parallel spins. With the two compared states relaxed and with the full k-points, this state lies 114 meV per Fe or Co atom below the state that parallel spins led to. Some spins of a parallel start turned over by themselves, so there is no relaxed parallel state to compare with.", "In its magnetic order, a distortion strains the crystal by up to 2.0%, which is averaged out in the structure that is given."]}}